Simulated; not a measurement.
{"formula": "ScCo3B2", "space_group": "P6/mmm", "property": "orbital make-up of the electronic states", "method": {"name": "r²SCAN, with Löwdin's projections of the states", "program": "our DFT code", "known_error": "In our tests on 61 crystals, our DFT code and VASP agreed within 0.05 eV on a centre and 1 point on a share nine times in ten, but another choice of orbitals often changes a share by 10 to 60% of itself, and typically moves a centre by 0.1 eV, or by 0.3 for an early metal's d and 0.7 for a metal's p."}, "notes": ["Our DFT code projects the states on free atoms' orbitals, made orthogonal by Löwdin's method, and our own script averages over energy, so counts and shares are approximate.", "A shell's centre is the mean energy of the middle 80% of its filled states, over all its element's atoms, and its marks are the means around their 10% and 90% points. Its count includes its share of the bonds, so a formally empty shell has one too.", "Energies are from the Fermi level, and states are counted down to −12 eV, or −17 for Sc 3d and B 2p. A shell may have gaps between its marks, so its centre is a mean and needn't be a level. Weight in a distant band can pull a mark far out, and the centre too.", "Densities of states are of both spins, and are converged to about 5%, except beside narrow peaks and in dips. Those at the Fermi level are averaged over about 0.1 eV, so beside a steep edge they take in its tail.", "The rest of the states lies in shells that aren't named, such as most elements' outer s, or in no orbital, as between the atoms. Most metals' empty p shells aren't projected on, so their neighbours' counts and shares take in part of that weight.", "The d shell of Sc is wide enough to take in part of the neighbours' states, so its weight in the filled states and at the Fermi level can be too high.", "The remaining notes are on the crystal's structure and ground state.", "r²SCAN puts the magnetic metals Cr, Fe and Co too low in energy beside many of their compounds, so one that has been made can seem unstable, most of all where that element is among its competing phases.", "r²SCAN can give a metal moments that are too large, or that the real one lacks, and can choose the wrong order."], "structure": {"cell": {"a": 4.917, "c": 2.892}, "sites": [["Sc", "1a", 0, 0, 0], ["Co", "3g", 0.5, 0, 0.5], ["B", "2c", "1/3", "2/3", 0]], "relaxed_in": "r²SCAN", "starting_structure": "a measured one from the Crystallography Open Database"}, "values": {"filled_shells": {"Sc 3d": {"electrons_per_atom": 1.9, "centre_eV": -2.32, "lower_mark_eV": -6.1, "upper_mark_eV": -0.5}, "Co 3d": {"electrons_per_atom": 7.8, "centre_eV": -2.28, "lower_mark_eV": -4.7, "upper_mark_eV": -0.8}, "B 2p": {"electrons_per_atom": 2.7, "centre_eV": -4.22, "lower_mark_eV": -7.0, "upper_mark_eV": -1.6}}, "states_at_the_fermi_level_per_eV_per_atom": 0.33, "mean_states_per_eV_per_atom_in_ranges_from_the_fermi_level": {"−1.5 to 0 eV": 1.07, "−0.3 to 0 eV": 0.42, "0 to 0.3 eV": 0.24, "0 to 1.5 eV": 0.54}, "shares_at_the_fermi_level_percent": {"Co 3d": 62, "B 2p": 17, "Sc 3d": 11, "the rest": 9}, "states_at_the_fermi_level_per_eV_per_atom_of_its_element": {"Sc 3d": 0.22, "Co 3d": 0.41, "B 2p": 0.17}}, "ground_state": {"method": "r²SCAN", "program": "our DFT code", "energy_above_hull_meV_per_atom": 7, "magnetic_order": "antiferromagnetic"}, "notes_on_the_results": {"notes": ["Within 1.5 eV of the Fermi level the density of states, per eV and atom and averaged over about 0.1 eV, is highest (1.88) at the lower end of that range. Within 1.5 eV of the Fermi level it is lowest (0.21) at +0.20 eV."]}, "run_times": {"this_property": ["Our DFT code, r²SCAN single point with density of states (12 atoms, 336 k-points, 2,576-point k-mesh for the density of states, spin-polarised): 35 s on 16 vCPUs (AMD EPYC)."]}}